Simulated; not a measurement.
{"formula": "DyNiAl2", "space_group": "Cmcm", "property": "orbital make-up of the electronic states", "method": {"name": "r²SCAN, with Löwdin's projections of the states", "program": "our DFT code", "known_error": "In our tests on 61 crystals, our DFT code and VASP agreed within 0.05 eV on a centre and 1 point on a share nine times in ten, but another choice of orbitals often changes a share by 10 to 60% of itself, and typically moves a centre by 0.1 eV, or by 0.3 for an early metal's d and 0.7 for a metal's p."}, "notes": ["Our DFT code projects the states on free atoms' orbitals, made orthogonal by Löwdin's method, and our own script averages over energy, so counts and shares are approximate.", "A shell's centre is the mean energy of the middle 80% of its filled states, over all its element's atoms, and its marks are the means around their 10% and 90% points. Its count includes its share of the bonds, so a formally empty shell has one too.", "Energies are from the Fermi level, and states are counted down to −12 eV, or −17 for Dy 5d and Al 3p. A shell may have gaps between its marks, so its centre is a mean and needn't be a level. Weight in a distant band can pull a mark far out, and the centre too.", "Densities of states are of both spins, and are converged to about 5%, except beside narrow peaks and in dips. Those at the Fermi level are averaged over about 0.1 eV, so beside a steep edge they take in its tail.", "The rest of the states lies in shells that aren't named, such as most elements' outer s, or in no orbital, as between the atoms. Most metals' empty p shells aren't projected on, so their neighbours' counts and shares take in part of that weight.", "The d shell of Dy is wide enough to take in part of the neighbours' states, so its weight in the filled states and at the Fermi level can be too high.", "The remaining notes are on the crystal's structure and ground state.", "Dy is calculated as trivalent, with its 4f electrons held in the core, so their moment and levels are left out. Its PAW file is pslibrary's, regenerated with an added f projector that was set by agreement with VASP."], "values": {"filled_shells": {"Dy 5d": {"electrons_per_atom": 2.2, "centre_eV": -2.22, "lower_mark_eV": -5.7, "upper_mark_eV": -0.3}, "Ni 3d": {"electrons_per_atom": 8.9, "centre_eV": -2.17, "lower_mark_eV": -3.2, "upper_mark_eV": -1.2}, "Al 3p": {"electrons_per_atom": 2.3, "centre_eV": -2.84, "lower_mark_eV": -6.4, "upper_mark_eV": -0.5}}, "states_at_the_fermi_level_per_eV_per_atom": 0.39, "mean_states_per_eV_per_atom_in_ranges_from_the_fermi_level": {"−1.5 to 0 eV": 0.68, "−0.3 to 0 eV": 0.57, "0 to 0.3 eV": 0.31, "0 to 1.5 eV": 0.45}, "shares_at_the_fermi_level_percent": {"Dy 5d": 39, "Al 3p": 34, "Ni 3d": 16, "the rest": 10}, "states_at_the_fermi_level_per_eV_per_atom_of_its_element": {"Dy 5d": 0.62, "Ni 3d": 0.25, "Al 3p": 0.27}}, "structure": {"cell": {"a": 4.029, "b": 10.226, "c": 6.825}, "sites": [["Dy", "4c", 0, 0.0597, 0.25], ["Ni", "4c", 0, 0.7845, 0.25], ["Al", "8f", 0, 0.3395, 0.055]], "relaxed_in": "r²SCAN", "starting_structure": "a calculated one from the Materials Project"}, "ground_state": {"method": "r²SCAN", "program": "our DFT code", "energy_above_hull_meV_per_atom": 0, "magnetic_order_without_4f_moments": "none"}, "notes_on_the_results": {"notes": ["Within 1.5 eV of the Fermi level the density of states, per eV and atom and averaged over about 0.1 eV, is highest (0.96) at −1.45 eV. Within 1.5 eV of the Fermi level it is lowest (0.22) at +0.50 eV."]}, "run_times": {"this_property": ["Our DFT code, r²SCAN single point with density of states (8 atoms, 500 k-points, 3,240-point k-mesh for the density of states): 14 s on 16 vCPUs (AMD EPYC)."]}}